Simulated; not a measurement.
{"formula": "Pr2Pd3Ge5", "space_group": "Ibam", "property": "optical response and colour of a metal", "method": {"name": "r²SCAN", "program": "our DFT code", "known_error": "In our tests on 21 metals, its reflectance near 633 nm missed the measured one by 4 percentage points in the median, but by 19 to 28 in copper, TiN and AuAl₂, and in an earlier test by 38 in VN."}, "notes": ["The spectrum is that of independent particles, without local fields or spin–orbit coupling. The free electrons' damping isn't calculated, but taken as 0.1 eV. The transitions between bands are smeared by 0.1 eV, and their lifetimes, which would smooth peaks and dips, are left out.", "A reflectance is a flat surface's at normal incidence, and the colour is that of its mirror reflection in daylight. They and ε are means over polarisations. The film is free-standing and has that mean ε, and the sunlight is AM1.5G. The sphere is far smaller than the wavelength, and a value for a range is a mean over photon energy.", "The 4f electrons of Pr are held in the core, so every transition from or to them is missing.", "The lowest plasmon is taken as the first energy at which ε₁ rises through zero with an ε₂ under 2, or under 5 if that zero is sharp. The strongest peak of energy loss can lie far higher. Over 8 eV ε₁ often grazes zero, so the plasmon can be many eV wide, and another zero could have counted. Its energy hasn't been tested against measurement.", "The remaining notes are on the crystal's structure and ground state.", "Pr is calculated as trivalent, with its 4f electrons held in the core, so their moment and levels are left out. Its PAW file is pslibrary's, regenerated with an added f projector that was set by agreement with VASP."], "values": {"unscreened_plasma_energy_of_free_electrons_eV": 3.27, "least_unscreened_plasma_energy_over_polarisations_eV": 2.52, "polarisation_of_plasmon_and_onset": "along c", "lowest_plasmon_eV": 14.51, "interband_onset_eV": null, "reflectance_percent": {"450 nm": 50, "550 nm": 52, "633 nm": 54, "650 nm": 55}, "permittivity_at_633_nm": {"ε1": -1.4, "ε2": 19}, "interband_ε2": {"0.5 eV": 89, "0.75 eV": 57, "1 eV": 35, "1.25 eV": 27, "1.5 eV": 23, "2 eV": 19, "3 eV": 13, "5 eV": 8.2}, "plasmonic_quality_−ε1/ε2_at_633_nm": 0.07, "colour_CIELAB": {"L*": 78, "a*": 1, "b*": 3, "C*": 3}, "sunlight_absorbed_by_an_opaque_piece_percent": 41, "daylight_through_a_10_nm_film_percent": 25, "width_of_hyperbolic_range_eV": 0.0, "absorption_of_a_small_sphere_in_water_um2_per_um3": {"400 to 700 nm": 16, "700 to 1350 nm": 5.5}, "mean_interband_ε2_from_800_to_2500_nm": 42}, "structure": {"cell": {"a": 10.199, "b": 12.123, "c": 6.225}, "sites": [["Pr", "8j", 0.2331, 0.3706, 0], ["Pd", "4a", 0, 0, 0.25], ["Pd", "8j", 0.1084, 0.6394, 0], ["Ge", "4b", 0.5, 0, 0.25], ["Ge", "8g", 0, 0.2258, 0.25], ["Ge", "8j", 0.154, 0.1072, 0]], "relaxed_in": "r²SCAN", "starting_structure": "a calculated one from the Open Quantum Materials Database"}, "ground_state": {"method": "r²SCAN", "program": "our DFT code", "energy_above_hull_meV_per_atom": 0, "magnetic_order_without_4f_moments": "none"}, "notes_on_the_results": {"notes": ["The free electrons' plasma energy is 3.27 eV (2.5 along a, 3.4 along b and 3.7 along c). The plasmon is given for light polarised along c, where the crystal conducts best. That polarisation's ε₁ first rises through zero at 5.17 eV, but with an ε₂ of 7.9 that is too damped to count as a plasmon. The lowest zero that is sharp, or has little loss, is the plasmon at 14.51 eV.", "For light polarised along c, the ε₂ of the transitions between bands is already over 1 at 0.3 eV, the lowest energy that is looked at, so no onset is given. A clear window, in which it stays under 1 just above the plasmon, is looked for only where the plasmon lies under 5 eV.", "At 633 nm, depending on the polarisation, it reflects 53% along a, 54% along b and 56% along c, a contrast of 3 points.", "The absorption of a small sphere of it in water has no strong, clear peak between 0.5 and 5 eV, but rises to 58 μm² per μm³ by 5 eV. The sphere's plasmon needs ε₁ near −3.5 and a small ε₂.", "From 3.66 eV to 4.19 eV, ε₁ is negative for one polarisation and positive for another, and that is the widest of several such stretches. But to count as hyperbolic it has to be larger in size than ε₂ in both, and no such range is 0.05 eV wide. Within that stretch it comes nearest at 3.84 eV, where ε is 0.21 + 12i along a, 0.62 + 11i along b and −1.7 + 9.4i along c."]}, "run_times": {"this_property": ["Our DFT code, r²SCAN single point with independent-particle optics (20 atoms, 192 k-points, 96-point k-mesh for the optics, 308 bands, k·p interpolation between the k-points): 1.8 min on 16 vCPUs (AMD EPYC)."]}}